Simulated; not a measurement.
{"reaction": "YCl3(AsH3) → YCl3 + AsH3", "what": "Loss of AsH3 from (arsine)trichloroyttrium as a neutral molecule, in the gas", "ligands": {"AsH3": "arsine"}, "about": "Each species is calculated as one uncharged molecule in vacuum, in its lowest form found, whatever its form in a real solid, liquid or vapour. Molecules are chosen to fill series, and some have never been made.", "series": ["Loss of AsH3 from MCl3(AsH3) as a neutral molecule, in the gas", "Loss of L from YCl3L as a neutral molecule, in the gas"], "method": {"program": "The DFT code, in Gaussian basis sets, with all electrons and scalar relativity (X2C).", "structures": "Shapes, conformers and spins were searched with the learned potential OrbMol-v2. The lowest few of each spin were then relaxed in PBE0-D3(BJ), which also gave the harmonic vibrations. That used x2c-TZVPPall on C and H, and the energies' basis on other atoms.", "energies": "Single points on those structures, each with a search for lower electronic states, in x2c-TZVPPall (quadruple zeta from K on) with added diffuse functions, and with no counterpoise correction. Open shells are unrestricted, and so is a singlet where that lowers it. Each species has the spin that is lowest in ωB97M-V, which is the main method. ωB97M(2) is a double hybrid.", "CCSD(T)": "On restricted Hartree–Fock orbitals, in x2c-TZVPPall, plus MP2's change on going to x2c-QZVPPall with added diffuse functions. Hf to Hg instead have cc-pwCVTZ-PP and cc-pwCVQZ-PP, with core potentials. The valence is correlated, with any shells just under it, and the rest is frozen. It isn't extrapolated to a complete basis.", "thermal_terms": "An ideal gas at 1 bar, of rigid rotors with PBE0-D3(BJ)'s unscaled harmonic vibrations. The entropy of modes under about 100 cm⁻¹ is damped by Grimme's formula. Only one conformer counts, so entropies and free energies of floppy molecules are rough. All the methods share these terms, and the spin–orbit shift.", "charges_and_bond_orders": "Intrinsic charges and spin populations come from the DFT code's own form of intrinsic atomic orbitals, and bond orders are Wiberg–Mayer indices in similar orbitals.", "spin_orbit_coupling": "Its shift is that of self-consistent two-component PBE0, in a triple-zeta basis with spin–orbit core potentials on heavy atoms. A light degenerate radical has its first-order lowering instead, and a free F, Cl or Br atom has its hydride's shift plus that lowering (an atom's from the DFT code's built-in PBE atom)."}, "check_against_measurements": "This reaction counts as unchecked, as the check had too few cases like it. On 25 measured binding enthalpies of neutral ligands (mostly CO on transition metals, and amines and ethers on group 13), ωB97M-V is off by a mean of 13 kJ/mol (12%), and misses the marks that were set beforehand.", "check_of_the_search": "Of 139 random reactions that were searched again, with 2.5 times the effort and other random starts, 0 of 263 species and 2 of 32 saddles came out over 4 kJ/mol lower. The largest fall in a barrier was 41 kJ/mol (13%). The reaction enthalpies moved by a mean of 0.1 kJ/mol (0.04%). That leaves out 1 whose repeat hadn't ended.", "products_less_reactants": {"enthalpy_at_298_K_kJ_per_mol": {"ωB97M-V": 68.4, "PBE0-D3(BJ)": 72.1, "r²SCAN-D4": 68.2, "ωB97M(2)": 73.2, "CCSD(T)": 72.5}, "agreement": "The 5 values agree on its sign. They span 5 kJ/mol, or 7% of ωB97M-V's.", "its_parts_kJ_per_mol": {"ωB97M-V electronic energy": 75.5, "spin–orbit shift": 0.0, "PBE0-D3(BJ) zero-point energy": -6.2, "heating to 298 K": -0.9}, "PBE0-D3(BJ)_entropy_at_298_K_J_per_mol_K": 130, "ωB97M-V_Gibbs_energy_at_1_bar_kJ_per_mol": {"298 K": 30, "500 K": 1, "700 K": -27}, "D3(BJ)_dispersion's_part_of_PBE0's_value_kJ_per_mol": 10.9}, "the_broken_bond_in_PBE0-D3(BJ)": {"ligand": "AsH3", "distances_Å": {"Y–As": 2.989}, "bond_order": 0.45, "relaxed_force_constant_N_per_m": 48, "ligand's_intrinsic_charge_e": 0.22, "ligand's_Bader_charge_e": 0.1, "electronic_energy_to_part_the_unrelaxed_fragments_kJ_per_mol": 86, "their_relaxation_afterwards_kJ_per_mol": {"the rest": -1, "the ligand": -6}}, "ceilings_on_the_rate": {"method": "A rough ceiling, as no path was searched: the equilibrium constant, times the rate at which the two products would rejoin if every collision of hard spheres 5 Å across did so, and at most kT/h. A barrier to rejoining, a change of spin or the need to line up makes the real rate lower, perhaps by powers of ten. It's the forward rate alone, in the high-pressure limit, so a small molecule at a reactor's pressure can be far slower, and a surface far faster. The rates aren't checked against measurements, and an error of 10 kJ/mol changes one 8-fold at 300 °C. The methods share their entropies, whose error can be tenfold too, and isn't in the spread.", "200 °C": {"log10_of_the_rate_per_s": {"ωB97M-V": 9.2, "PBE0-D3(BJ)": 8.8, "r²SCAN-D4": 9.2, "ωB97M(2)": 8.6, "CCSD(T)": 8.7}, "spread_across_methods_in_powers_of_ten": 0.6, "in_ωB97M-V": {"set_by": "the products' parting", "ΔH_kJ_per_mol": 66, "log10_of_the_prefactor_of_exp(−ΔH/RT)_per_s": 16.4}}, "300 °C": {"log10_of_the_rate_per_s": {"ωB97M-V": 10.5, "PBE0-D3(BJ)": 10.2, "r²SCAN-D4": 10.5, "ωB97M(2)": 10.1, "CCSD(T)": 10.1}, "spread_across_methods_in_powers_of_ten": 0.5, "in_ωB97M-V": {"set_by": "the products' parting", "ΔH_kJ_per_mol": 64, "log10_of_the_prefactor_of_exp(−ΔH/RT)_per_s": 16.4}}, "400 °C": {"log10_of_the_rate_per_s": {"ωB97M-V": 11.4, "PBE0-D3(BJ)": 11.2, "r²SCAN-D4": 11.5, "ωB97M(2)": 11.1, "CCSD(T)": 11.1}, "spread_across_methods_in_powers_of_ten": 0.4, "in_ωB97M-V": {"set_by": "the products' parting", "ΔH_kJ_per_mol": 63, "log10_of_the_prefactor_of_exp(−ΔH/RT)_per_s": 16.3}}}, "species": [{"species": "YCl3(AsH3)", "name": "(arsine)trichloroyttrium", "formula": "H3AsCl3Y", "spin": "singlet", "starts_relaxed": {"by the learned potential": 32, "by DFT, until clearly higher": 4}, "in_PBE0-D3(BJ)": {"bonds_to_the_centre": [{"ligand": "Cl", "count": 3, "distances_Å": {"Y–Cl": 2.449}, "bond_order": 0.91, "relaxed_force_constant_N_per_m": 178, "ligand's_intrinsic_charge_e": -0.45}, {"ligand": "AsH3", "count": 1, "distances_Å": {"Y–As": 2.989}, "bond_order": 0.45, "relaxed_force_constant_N_per_m": 48, "ligand's_intrinsic_charge_e": 0.22}], "angles_degrees": {"As–Y–Cl": [93], "Cl–Y–Cl": [119, 120]}, "centre's_charge_e": {"intrinsic": 1.14, "Bader": 2.1}, "dipole_moment_D": 3.92, "highest_filled_level_eV": -8.72, "orbital_gap_eV": 7.09, "zero_point_energy_kJ_per_mol": 71.3, "entropy_at_298_K_J_per_mol_K": 433, "strongest_harmonic_infrared_bands_[cm⁻¹,km/mol]": [[157, 25], [371, 237], [897, 65], [2283, 35], [2303, 40]], "atoms_Å": "Y 0.000 0.000 0.000; Cl 0.007 -2.433 -0.284; Cl -1.382 1.380 -1.477; Cl 1.634 1.060 1.485; As -2.102 -0.094 2.123; H -2.551 1.175 2.785; H -3.461 -0.642 1.798; H -1.856 -0.894 3.369"}}, {"species": "YCl3", "name": "yttrium trichloride", "formula": "Cl3Y", "spin": "singlet", "starts_relaxed": {"by the learned potential": 16, "by DFT, until clearly higher": 3}, "in_PBE0-D3(BJ)": {"bonds_to_the_centre": [{"ligand": "Cl", "count": 3, "distances_Å": {"Y–Cl": 2.431}, "bond_order": 0.94, "relaxed_force_constant_N_per_m": 194, "ligand's_intrinsic_charge_e": -0.43}], "angles_degrees": {"Cl–Y–Cl": [120]}, "centre's_charge_e": {"intrinsic": 1.31, "Bader": 2.16}, "dipole_moment_D": 0.02, "highest_filled_level_eV": -9.13, "orbital_gap_eV": 6.29, "zero_point_energy_kJ_per_mol": 7.8, "entropy_at_298_K_J_per_mol_K": 340, "strongest_harmonic_infrared_bands_[cm⁻¹,km/mol]": [[384, 279]], "atoms_Å": "Y 0.000 0.000 0.000; Cl -0.500 -0.157 -2.374; Cl 1.723 1.524 0.785; Cl -1.231 -1.362 1.593"}}, {"species": "AsH3", "name": "arsine", "formula": "H3As", "smiles": "[AsH3]", "spin": "singlet"}], "run_times": ["search over shapes, conformers and spins, with the learned potential OrbMol-v2, 3 runs (4 to 8 atoms): 13 to 51 s each on 4 vCPUs (AMD EPYC).", "PBE0-D3(BJ) relaxations and vibrations, in the DFT code, 3 runs (4 to 8 atoms): 25 to 744 s each on 4 vCPUs (AMD EPYC).", "single points in four functionals, with PBE0's charges and bond orders, in the DFT code, 3 runs (4 to 8 atoms): 11 to 105 s each on 4 vCPUs (AMD EPYC).", "PBE0 single points without and with spin–orbit coupling, in the DFT code, 3 runs (4 to 8 atoms): 3 to 14 s each on 4 vCPUs (AMD EPYC).", "CCSD(T) in a triple-zeta basis, and MP2 in a quadruple-zeta one, in the DFT code (8 atoms): 56 s on 16 vCPUs (AMD EPYC).", "CCSD(T) in a triple-zeta basis, and MP2 in a quadruple-zeta one, in the DFT code (4 atoms): 13 s on 8 vCPUs (AMD EPYC).", "CCSD(T) in a triple-zeta basis, and MP2 in a quadruple-zeta one, in the DFT code (4 atoms): 5 s on 4 vCPUs (AMD EPYC).", "PBE0-D3(BJ) single points of the two unrelaxed fragments, in the DFT code (4 atoms): 8 s on 4 vCPUs (AMD EPYC)."]}